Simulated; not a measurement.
{"formula": "Sr2ZnSn2", "space_group": "C2/m", "property": "electric field gradients and quadrupole couplings", "method": {"name": "r²SCAN", "program": "dft", "known_error": "In our tests on 74 crystals, 83 quadrupole couplings of various elements lay typically 10% from the measured ones, and within 25% four times in five, though small ones can be far off."}, "notes": ["The gradients are for atoms at rest. Vzz is the tensor's principal value of largest size. A coupling is the size of eQVzz/h, for the isotope's tabulated quadrupole moment Q (Stone, IAEA, INDC(NDS)-0833, 2021). A site's number counts its element's sites in the structure's order.", "Spin–orbit coupling is left out, which can move the gradients at and beside Sn. In our tests it moved some heavy elements' by next to nothing, and Bi's in Bi₂Se₃ by over half."], "caution": "Some of these results are doubtful; see the notes after them.", "structure": {"cell": {"a": 11.647, "b": 4.973, "c": 11.702, "beta": 118.71}, "sites": [["Sr", "4i", 0.0128, 0, 0.3334], ["Sr", "4i", 0.1837, 0, 0.1056], ["Zn", "4i", 0.2816, 0, 0.6473], ["Sn", "4i", 0.354, 0, 0.4428], ["Sn", "4i", 0.4854, 0, 0.1205]], "relaxed_in": "r²SCAN", "starting_structure": "a calculated one from the Alexandria database"}, "values": {"sites": {"Sr1": {"Vzz_1e21_V_per_m2": 4.23, "asymmetry": 0.12, "isotope": "87Sr", "quadrupole_coupling_size_MHz": 31.2, "highest_NQR_line_MHz": 5.19}, "Sr2": {"Vzz_1e21_V_per_m2": 1.6, "asymmetry": 0.26, "isotope": "87Sr", "quadrupole_coupling_size_MHz": 11.8, "highest_NQR_line_MHz": 1.96}, "Zn": {"Vzz_1e21_V_per_m2": -1.89, "asymmetry": 0.24, "Vzz_axis": "towards a neighbouring Sn", "isotope": "67Zn", "quadrupole_coupling_size_MHz": 5.59, "highest_NQR_line_MHz": 1.66}, "Sn1": {"Vzz_1e21_V_per_m2": 13.1, "asymmetry": 0.61}, "Sn2": {"Vzz_1e21_V_per_m2": 18.7, "asymmetry": 0.92}}}, "ground_state": {"method": "r²SCAN", "program": "dft", "energy_above_hull_meV_per_atom": 41, "magnetic_order": "none"}, "notes_on_the_results": {"notes": ["At Sr1, Sr2, Sn1 and Sn2, a coarser mesh of k-points may change the gradient by up to a quarter, or by 0.04 × 10²¹ V/m² where it is small.", "Where the asymmetry is near 1, Vzz's sign and axis say little."]}, "run_times": {"this_property": ["r²SCAN single point with electric field gradients, 2 runs (10 atoms): 24 s (800 k-points) and 38 s (1,512 k-points) on 16 vCPUs (AMD EPYC)."]}}